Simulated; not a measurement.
{"formula": "Li2PaTi2S6", "space_group": "C2/m", "property": "altermagnetism and spin splitting", "method": {"name": "r²SCAN", "program": "dft", "known_error": "Its classing of a given order agreed with a second analysis for all 137 antiferromagnets in our tests, so it is as sure as the calculated order and structure."}, "notes": ["These values belong to the calculated collinear order, which may well not be the real one, and another order would have others.", "The values leave out spin–orbit coupling.", "The remaining notes are on the crystal's structure and ground state.", "Few compounds of Pa have been made, so a missing competing phase is likelier than usual.", "A partly filled 5f shell has several states in r²SCAN, and a calculation can end in one that is up to 0.1 eV per atom above the lowest, with another gap and another ranking of the magnetic orders.", "The moments on protactinium are the spins alone, without the orbital moment, which opposes the spin and is usually as large or larger. The real moments on protactinium, and their order, may be quite different, or they may vanish.", "r²SCAN puts the filled 5f levels of protactinium too high and the empty ones too low, which can close a gap.", "Without a U, r²SCAN can turn an insulating sulfide or selenide with moments into a metal, as r²SCAN did GaV₄S₈ in our tests, though most such metals had no gap in HSE06 either.", "r²SCAN can give a metal moments that are too large, or that the real one lacks, and can choose the wrong order."], "caution": "The crystal's structure or ground state is in some doubt; see the notes after the results.", "structure": {"cell": {"a": 6.302, "b": 10.997, "c": 6.534, "beta": 108.95}, "sites": [["Li", "4g", 0, 0.1691, 0], ["Pa", "2c", 0, 0, 0.5], ["Ti", "4h", 0, 0.3356, 0.5], ["S", "4i", 0.2684, 0, 0.2614], ["S", "8j", 0.2498, 0.3235, 0.2642]], "relaxed_in": "r²SCAN", "starting_structure": "a calculated one from the Alexandria database"}, "values": {"is_altermagnet": false, "largest_spin_moment_within_a_sphere_μB": 0.9}, "ground_state": {"method": "r²SCAN", "program": "dft", "energy_above_hull_meV_per_atom": 32, "magnetic_order": "antiferromagnetic", "kind_of_order_is_decided_in_this_method": false}, "notes_on_the_results": {"notes": ["In the calculated order, spins are parallel out to 6.34 Å, and opposed in all of the Pa–Ti pairs at 6.52 Å and in all of the Pa–Pa pairs at 6.53 Å. The real crystal's pattern can be another.", "It isn't an altermagnet, since a translation takes one spin's atoms to the other's, which makes the two spins' bands the same at every k-point. None of the orders that were searched is one.", "The remaining notes are on the crystal's structure and ground state.", "The magnetic order is undecided, since the lowest states are too close to rank with confidence."]}}